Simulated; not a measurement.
{"formula": "Ca2MgMoN4", "space_group": "Pmn2_1", "property": "elastic stiffness", "method": {"name": "r²SCAN, from the stresses under strains of about 1% with the atoms relaxed, at 0 K", "program": "dft", "known_error": "In our tests of r²SCAN on semiconductors and insulators without moments, the bulk modulus was typically 6% from the measured one (167 crystals), and the shear modulus 4%, mostly too high (57)."}, "notes": ["The constants are the independent ones, in Voigt's notation, with x along a and y in the plane of a and b.", "The remaining notes are on the crystal's structure and ground state.", "The gap in r²SCAN is typically 20 to 30% too narrow, by our tests."], "values": {"bulk_modulus_GPa": null, "shear_modulus_GPa": null, "young_modulus_GPa": null, "poisson_ratio": null, "elastically_stable": false, "elastic_constants_GPa": {"C11": 157, "C12": 78.7, "C13": 70.5, "C22": 176, "C23": 93.9, "C33": 104, "C44": 59.6, "C55": 49.4, "C66": -3.1}, "density_g_per_cm3": 3.48}, "structure": {"cell": {"a": 7.074, "b": 6.424, "c": 5.386}, "sites": [["Ca", "4b", 0.2469, 0.1761, 0], ["Mg", "2a", 0, 0.3477, 0.4823], ["Mo", "2a", 0, 0.6615, 0.973], ["N", "2a", 0, 0.3949, 0.1008], ["N", "2a", 0, 0.6385, 0.635], ["N", "4b", 0.2274, 0.8066, 0.0479]], "relaxed_in": "r²SCAN", "starting_structure": "a calculated one from the Alexandria database"}, "ground_state": {"method": "r²SCAN", "program": "dft", "energy_above_hull_meV_per_atom": 35, "magnetic_order": "none"}, "notes_on_the_results": {"notes": ["The crystal is mechanically unstable, and has no moduli: the strain ε₆ lowers its energy."]}, "run_times": {"this_property": ["r²SCAN relaxation in a fixed cell for the elastic constants, 7 runs (16 atoms, 72 k-points): from 11 s (2 steps) to 23 s (5 steps) on 16 vCPUs (AMD EPYC), summing to 2.1 min."]}}